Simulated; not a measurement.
{"formula": "Am2Ta2O7", "space_group": "Fd-3m", "property": "band gap", "method": {"name": "HSE06, without phonons or spin–orbit coupling", "program": "dft", "known_error": "In our tests HSE06 left no gap in two magnets that are measured to have one of about 1 eV or more."}, "notes": ["The calculation keeps the crystal's symmetry, so it could miss a gap that needs orbitals or charges to order, or atoms to pair.", "Spin–orbit coupling, which is left out, can open a gap in a partly filled 4d or 5d shell.", "The remaining notes are on the crystal's structure and ground state.", "Nearly all the compounds of Am from which the hull is built are copies of like elements' compounds, so a missing competing phase is likelier than usual.", "A partly filled 5f shell has several states in r²SCAN, and a calculation can end in one that is up to 0.1 eV per atom above the lowest, with another gap and another ranking of the magnetic orders. In our tests against measurement, r²SCAN bound trivalent americium too weakly, by about 0.8 eV for each Am atom, and tetravalent by 0.4. So it can make americium divalent where it really isn't.", "The ground state's moments on americium are the spins alone, without the orbital moments that spin–orbit coupling brings. In trivalent americium, the usual kind, the orbital moment cancels the spin, so americium may really have no moment.", "r²SCAN puts the filled 5f levels of americium too high and the empty ones too low, which can close a gap, and then makes its magnetic order unreliable.", "Without a U, r²SCAN can turn an insulating oxide or halide with moments into a metal.", "r²SCAN can give a metal moments that are too large, or that the real one lacks, and can choose the wrong order."], "values": {"band_gap_eV": 0.0}, "structure": {"origin_choice": 2, "cell": {"a": 10.625}, "sites": [["Am", "16c", 0, 0, 0], ["Ta", "16d", 0.5, 0.5, 0.5], ["O", "8a", 0.125, 0.125, 0.125], ["O", "48f", 0.4334, 0.125, 0.125]], "relaxed_in": "r²SCAN", "starting_structure": "a guess, made by putting other elements into another crystal's structure, with its cell estimated from like compounds, by learned potentials and a fit to DFT's volumes"}, "ground_state": {"method": "r²SCAN", "program": "dft", "energy_above_hull_meV_per_atom": 26, "band_gap_eV": 0.0, "band_gap_with_spin_orbit_eV": 0.0, "magnetic_order": "ferromagnetic"}, "notes_on_the_results": {"notes": ["It isn't counted as a half-metal in HSE06: the minority spin has a gap of 4.68 eV, but the Fermi level lies at or beyond its upper edge.", "The remaining notes are on the crystal's structure and ground state.", "The crystal lies 26 meV per atom above another structure of this formula, one built by analogy with a form of Eu₂Ta₂O₇, in space group Cmcm."]}, "run_times": {"this_property": ["HSE06 single point with band energies (22 atoms, 4×4×4 k-mesh, bands at 6 k-points, spin-polarised): 10 min on 16 vCPUs (Intel Xeon).", "HSE06 single point with band energies (22 atoms, 4×4×4 k-mesh, bands at 6 k-points, spin-polarised): 5.1 min on 32 vCPUs (Intel Xeon).", "PBEsol+U single point, 3 runs (22 atoms, 2×2×2 k-mesh, spin-polarised): 15 to 19 s each on 4 vCPUs (Intel Xeon), summing to 50 s.", "PBEsol+U search for the lowest filling of the orbitals (22 atoms, 2×2×2 k-mesh, spin-polarised, light settings): 9.3 min on 4 vCPUs (Intel Xeon).", "Together these used 6.2 vCPU-hours."]}}